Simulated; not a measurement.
{"fragment": "SiH3N(C(CH3)(NCH(CH3)2))(CH(CH3)2)", "formula": "SiC8H20N2", "face": "CoSi₂(110)", "about": "Part of a network of reactions for the thermal atomic layer deposition of CoSi2 on itself. The slab was cut from the crystal at rev-vdW-DF2's lattice (a = 5.349 Å), and is 7.6 Å thick, with its lowest 60% of atoms held and Co and Si outermost. In rev-vdW-DF2 its surface energy is 16% above that of the lowest face that was tried, (111), at chemical potentials midway between those of the film's equilibria with its two neighbouring solids. In rev-vdW-DF2's tests of this slab with Cl, CO and an adatom, a finer k-mesh than the energies' moved an energy of adsorption by up to 0.03 eV (1.8%), a wider cell (where the site was the same) by 0.02 eV (1.3%), and more held layers by 0.03 eV (1.8%), where the percentages are of those energies' mean size.", "method": "Plane-wave PAW DFT. rev-vdW-DF2 made the structures and vibrations, from starts that learned potentials proposed, and r²SCAN+rVV10, optB88-vdW and RPBE are single points on those structures. optB88-vdW is close kin to rev-vdW-DF2, so their agreement shows little, and RPBE has no dispersion, so it binds large fragments too weakly. A star marks what is adsorbed. Each fragment is alone in its cell on a clean face, where a film that grows is crowded and rough. Energies are electronic, with no zero-point energy unless they say so. The slab is Co40Si80, with its lowest 72 atoms held, in a cell of 1.62 nm² by 27.5 Å, with a dipole correction. Its k-mesh is 2×2 shifted for structures and 2×2 shifted for energies, which are extrapolated from a Gaussian smearing of 0.2 eV. Each energy had a search for lower electronic states. rev-vdW-DF2's also tested for a magnet, and the other methods have spin only where it found one. Free molecules and solids were relaxed in rev-vdW-DF2 too, in cells and meshes of their own, and each method has one cutoff for them and the slab. Atoms count as bonded within 1.22 times the sum of their covalent radii plus 0.1 Å, and hollows of different stacking aren't told apart. Wavenumbers are with the slab held still, so by the reduced mass the stretch of a bond to one of its atoms is too low, by up to about half where that atom is much the lighter.", "search": "The learned potential PET-MAD relaxed 112 starts, which were made by bringing the free molecule down onto the face, so a form that lies behind a barrier isn't among them. It then tried 96 changes to the lowest. Another learned potential relaxed 144 more starts. DFT relaxed 5 of the proposed structures. Its state came from none of those searches' starts, but from a second search or a saddle's descent.", "known_errors": ["Against 9 binding energies of H, O and small molecules on Ru, Rh and Ir, derived from measurements, the mean absolute error was 0.33 eV (29% of the mean size) in rev-vdW-DF2, 0.49 (43%) in r²SCAN+rVV10, 0.33 (29%) in optB88-vdW and 0.29 (25%) in RPBE. In rev-vdW-DF2, all of them were too strong. RPBE's error is mostly that of NH₃ and two alkanes, which it binds too weakly or not at all. In rev-vdW-DF2, 7 differences between them of over 0.2 eV (0.61 on average) were 25% off, and 100% had the right sign. So rev-vdW-DF2 missed our pass mark (0.2 eV and 25%, with differences under 50% off and 85% right in sign). Trends between faces are barely tested. No measured case had a halogen, a precursor or a large ligand, or was on Mo or a compound.", "A random 75 early fragments were searched again, about three times as hard and from another seed. In rev-vdW-DF2 that found a state over 0.1 eV lower (3% of a mean formation energy) in 6 of them, by at most 0.8 eV. The larger ones among them had had about 50 to 65 starts on PET-MAD, where later ones have 112."], "first_starts_that_became_something_else_on_PET-MAD": {"SiH2N(C(CH3)(NCH(CH3)2))(CH(CH3)2)* + H*": 49}, "adsorption_energy_eV": {"reaction": "SiH3N(C(CH3)(NCH(CH3)2))(CH(CH3)2)(g) → SiH3N(C(CH3)(NCH(CH3)2))(CH(CH3)2)*", "rev-vdW-DF2": -0.78, "r²SCAN+rVV10": -0.99, "optB88-vdW": -0.89, "RPBE": 1.52, "range": "2.51 eV, 240% of their mean size (0.21 eV without RPBE)", "signs": "differ, but only by RPBE's"}, "formation_energy_eV": {"reaction": "8 CH4(g) + 2 NH3(g) + SiH4(g) → SiH3N(C(CH3)(NCH(CH3)2))(CH(CH3)2)* + 11 H2(g)", "rev-vdW-DF2": 5.69, "r²SCAN+rVV10": 6.41, "optB88-vdW": 5.48, "RPBE": 9.83, "range": "4.35 eV, 63% of their mean size (0.93 eV without RPBE)", "signs": "agree"}, "desorption": {"about": "Whole, by detailed balance with an ideal gas, assuming that every collision sticks with no barrier, on 15 sites a nm². It may react sooner. The adsorbate's atoms vibrate harmonically on a rigid slab, with imaginary modes and those under 50 cm⁻¹ raised to that, which understates the entropy of what is loosely bound.", "°C": [200, 300, 400], "rev-vdW-DF2_zero_point_change_on_adsorbing_eV": 0.01, "free_energy_of_adsorption_at_10_Pa_eV": {"r²SCAN+rVV10": [0.62, 0.95, 1.28]}, "log10_rate_constant_per_s": {"r²SCAN+rVV10": [10.4, 12.1, 13.3]}, "unbound_at_this_structure_or_too_weakly_bound_for_a_rate_in": ["rev-vdW-DF2", "optB88-vdW", "RPBE"]}, "in_rev-vdW-DF2": {"bonded": "C to 1 Co; N to 1 Si; N to 1 Co", "bonds_to_the_slab_Å": {"C5–Co(s)": [2.05], "N6–Si(s)": [1.78], "N17–Co(s)": [2.1]}, "own_bonds_Å": {"C1–C5": 1.52, "C5–N6": 1.43, "N6–C7": 1.49, "C7–C9": 1.53, "C7–C13": 1.53, "C5–N17": 1.47, "N17–Si18": 1.82, "Si18–H19": 1.49, "Si18–H20": 1.48, "Si18–H21": 1.49, "N17–C22": 1.52, "C22–C24": 1.53, "C22–C28": 1.52}, "bader_charge_e": -0.73, "bader_charges_e": {"C1": 0.0, "C5": 0.51, "N6": -1.39, "C7": 0.35, "C9": 0.01, "C13": 0.01, "N17": -1.32, "Si18": 2.71, "C22": 0.28, "C24": 0.02, "C28": 0.01}, "work_function_eV": {"clean": 5.1, "with_it": 4.07}, "d_band_centre_of_the_bonded_atoms_when_clean_eV": -1.15, "largest_move_of_a_slab_atom_Å": 0.44, "wavenumbers_cm-1": "43 66 81 91 107 123 136 151 154 185 193 211 215 236 240 268 269 277 298 318 352 371 403 413 439 478 496 504 584 603 663 677 823 840 855 880 896 898 902 912 915 920 925 932 979 1013 1090 1094 1101 1112 1128 1142 1158 1179 1280 1292 1325 1327 1343 1350 1353 1362 1372 1412 1418 1421 1422 1428 1430 1438 1441 1445 1452 2124 2145 2221 2909 2916 2933 2945 2948 2954 2957 2982 2984 2998 3007 3008 3014 3015 3020 3026 3049", "poses_and_their_eV_above_it_on_the_structures_mesh": [["C to 1 Co; N to 1 Si; N to 1 Co", 0.0], ["no bond to the slab", 0.08]], "structure_Å": "C1 0.00 0.00 2.69; H2 -0.50 -0.98 2.67; H3 -0.65 0.72 2.18; H4 0.09 0.31 3.75; C5 1.38 0.01 2.05; N6 1.93 1.32 1.91; C7 1.95 2.26 3.07; H8 1.73 1.64 3.95; C9 3.34 2.87 3.26; H10 3.61 3.51 2.40; H11 3.36 3.50 4.16; H12 4.12 2.10 3.36; C13 0.90 3.36 3.02; H14 1.11 4.09 2.22; H15 -0.12 2.96 2.85; H16 0.89 3.91 3.98; N17 2.25 -1.09 2.47; Si18 1.48 -2.58 3.17; H19 1.07 -2.26 4.57; H20 2.49 -3.66 3.17; H21 0.28 -3.01 2.40; C22 3.58 -0.77 3.14; H23 3.94 0.12 2.60; C24 3.42 -0.43 4.63; H25 3.22 -1.34 5.22; H26 4.37 -0.01 4.99; H27 2.62 0.29 4.83; C28 4.60 -1.88 2.98; H29 4.58 -2.33 1.98; H30 4.46 -2.69 3.72; H31 5.61 -1.47 3.14; Co(s) 2.06 -0.98 0.39; Si(s) 2.33 1.41 0.18"}, "doubts": ["Some of these results are doubtful; see the notes after them."], "notes_on_the_results": {"doubts": ["In DFT 3 of its 5 starts didn't stay whole, and the lowest of those became SiH2N(C(CH3)(NCH(CH3)2))(CH(CH3)2)* + H*, so this minimum may be a high and short-lived one, whose energy is no guide to how strongly the face binds it."]}, "run_times": ["a search for a fragment's poses with the learned potential PET-MAD (151 atoms): 2,347 s on 16 vCPUs (AMD EPYC).", "relaxations with a learned potential, and not DFT (151 atoms): 35 s on one shared H100.", "rev-vdW-DF2 relaxation of a slab, 6 runs (120 to 151 atoms): 55 to 723 s each on 16 vCPUs (AMD EPYC).", "rev-vdW-DF2 single point on a slab, with a search for lower electronic states, 4 runs (120 to 151 atoms): 70 to 1,116 s each on 16 vCPUs (AMD EPYC, Intel Xeon).", "r²SCAN+rVV10 single point on a slab, with a search for lower electronic states, 2 runs (120 to 151 atoms): 239 to 346 s each on 16 vCPUs (AMD EPYC, Intel Xeon).", "optB88-vdW single point on a slab, with a search for lower electronic states, 2 runs (120 to 151 atoms): 33 to 122 s each on 16 vCPUs (AMD EPYC).", "RPBE single point on a slab, with a search for lower electronic states, 2 runs (120 to 151 atoms): 49 to 72 s each on 16 vCPUs (AMD EPYC).", "rev-vdW-DF2 force constants of an adsorbate by finite differences in the DFT code, 6 runs (151 atoms): 723 to 2,069 s each on 16 vCPUs (AMD EPYC, Intel Xeon)."]}